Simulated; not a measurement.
{"formula": "Mn0.25Zr0.75Pt3", "space_group": "Pm-3m", "property": "random alloy", "of": {"alloy": "Mn1-xZrxPt3", "x": 0.75}, "method": {"name": "r²SCAN on a special quasirandom cell of 64 atoms, at 0 K and without the entropy of mixing", "program": "The DFT code, and icet 4.0 for the arrangement", "known_error": "We have no test on such alloys, and in our tests on eight alloys of two metals, the mixing energy missed the measured or fitted one by 17 meV per atom on average, and by 48 in Cu–Au."}, "notes": ["In our tests on metals, r²SCAN made strong magnets' moments 14% too large on average, and gave moments to many that have no magnetic order, which can also shift a mixing energy.", "The cell holds only 4 Mn atoms, so it is a rough stand-in for a random alloy.", "The distances are means over each shared site's 12 nearest atoms.", "The formation energy is relative to ω-Zr (lower in r²SCAN than its usual form), antiferromagnetic δ-Mn (lower in r²SCAN than its usual form) and fcc Pt.", "Our list of phases has no other structure of this formula, so none was compared."], "structure": {"cell": {"a": 3.997}, "sites": [[{"Mn": 0.25, "Zr": 0.75}, "1a", 0, 0, 0], ["Pt", "3c", 0, 0.5, 0.5]], "relaxed_in": "r²SCAN", "starting_structure": "one between the relaxed MnPt3 and ZrPt3, both begun in the structure of MnPt3, which is a measured one from the Crystallography Open Database"}, "values": {"mixing_energy_meV_per_atom": -17.9, "interaction_parameter_eV_per_shared_site": -0.381, "formation_energy_eV_per_atom": -0.975, "net_spin_moment_μB_per_atom": 0.31, "mean_sizes_of_spin_moments_in_atomic_spheres_μB": {"Mn": 4.29, "Pt": 0.05}, "density_g_per_cm3": 17.35, "volume_Å3_per_atom": 15.97, "volume_above_vegards_law_percent": 0.3, "mean_nearest_neighbour_distances_Å": {"Mn–Pt": 2.82, "Zr–Pt": 2.83}}, "ground_state": {"method": "r²SCAN", "program": "dft", "energy_above_hull_meV_per_atom": 0}, "notes_on_the_results": {"notes": ["Among measured and predicted phases the hull is of ZrPt3 (P6_3/mmc) and ZrMnPt6 (P4/mmm), and lies 15 meV per atom below the end members in this structure, from which the mixing energy is taken. The alloy lies below that hull.", "The mixing energy takes the end members on the cell's own k-points, and would be −17.9 meV per atom with them on their usual meshes. In our tests on small cells of metals, the k-points left errors of up to 4 meV per atom in the mixing energy.", "The cell's spins were started in the ferromagnetic order that was found for MnPt3. No other start was tried, so a lower state may exist, and a real alloy's spins may be disordered. The mixing energy is taken from each end member's own lowest state, which for ZrPt3 has no moments.", "The structure is the supercell's average, in MnPt3's symmetry, and the atoms lie up to 0.02 Å from its sites. A learned potential took the relaxation's first steps, and DFT finished it."]}, "run_times": {"this_property": ["r²SCAN single point, 15 runs: from 4 s (4 atoms, 686 k-points, spin-polarised, light settings) to 65 s (8 atoms, 1,728 k-points, spin-polarised) on 4 vCPUs, summing to 3.2 min.", "r²SCAN single point (64 atoms, 5×5×5 k-mesh, spin-polarised): 14 min on 16 vCPUs (AMD EPYC).", "r²SCAN relaxation, 3 runs (4 atoms): from 4 s (686 k-points, spin-polarised, 4 steps) to 14 s (3,456 k-points, 5 steps) on 4 vCPUs (AMD EPYC), summing to 26 s.", "r²SCAN relaxation, 3 runs (spin-polarised): from 6 s (4 atoms, 3,456 k-points, 4 steps) to 8.1 min (64 atoms, 60 k-points, 4 steps) on 16 vCPUs (AMD EPYC), summing to 8.6 min.", "r²SCAN single point with band energies, 2 runs (4 atoms, bands at 140 k-points): 17 s (3,456 k-points, spin-polarised) and 17 s (686 k-points) on 4 vCPUs.", "r²SCAN single point with density of states (4 atoms, 2,916 k-points, spin-polarised): 9 s on 4 vCPUs (Intel Xeon 6975P-C).", "r²SCAN+SOC single point with density of states (4 atoms, 2,916 k-points): 4.8 min on 4 vCPUs (Intel Xeon 6975P-C).", "The learned potential PET-MAD, first guess at the structure, which DFT may not use (4 atoms): 8 s on 4 vCPUs (AMD EPYC).", "The learned potential PET-OMat, relaxations of the shaken end members, with the choice of their supercell (64 atoms): 26 s on 4 vCPUs (AMD EPYC).", "icet and the learned potential PET-OMat, search for a special quasirandom structure, and its relaxation to start DFT from (64 atoms): 25 s on 4 vCPUs (AMD EPYC).", "Together these used 6.7 vCPU-hours.", "Of these, the runs added for a random alloy's supercell (methods run: r²SCAN, a learned potential) used 6.4 vCPU-hours.", "A calculation may also rest on runs that weren't added for it.", "Its runs, timed or not, include those on its pure end members."]}}